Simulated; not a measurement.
{"formula": "Fe7P4", "space_group": "P-6m2", "property": "electric field gradients and quadrupole couplings", "method": {"name": "r²SCAN", "program": "dft", "known_error": "In our tests on 74 crystals, none a known magnet or with a U, 83 quadrupole couplings lay typically 10% from the measured ones, but small ones can be far off, and in four salts with nearly degenerate d orbitals Fe's Mössbauer splittings were mostly 1.6 to 3 times too large."}, "notes": ["The gradients are for atoms at rest. Vzz is the tensor's principal value of largest size. A site's number counts its element's sites in the structure's order.", "The gradients are those of the magnetic state, whose order, uneven filling of the orbitals or slight distortion can give a site a gradient or an asymmetry that the structure's symmetry forbids. Where it makes a site's atoms differ, the largest is given.", "The remaining notes are on the crystal's structure and ground state.", "r²SCAN puts the magnetic metals Cr, Fe and Co too low in energy beside many of their compounds, so one that has been made can seem unstable, most of all where that element is among its competing phases.", "r²SCAN can give a metal moments that are too large, or that the real one lacks, and can choose the wrong order."], "caution": "Some of these results are doubtful; see the notes after them.", "values": {"sites": {"Fe1": {"Vzz_1e21_V_per_m2": 2.28, "asymmetry": 0.0, "Vzz_axis": "along c"}, "Fe2": {"Vzz_1e21_V_per_m2": -6.88, "asymmetry": 0.68, "Vzz_axis": "at 68° to its shortest bond (to P)"}, "Fe3": {"Vzz_1e21_V_per_m2": 2.09, "asymmetry": 0.34, "Vzz_axis": "towards a neighbouring P"}, "P1": {"Vzz_1e21_V_per_m2": -1.45, "asymmetry": 0.0}, "P2": {"Vzz_1e21_V_per_m2": -4.47, "asymmetry": 0.29}}}, "structure": {"cell": {"a": 6.58, "c": 3.395}, "sites": [["Fe", "1a", 0, 0, 0], ["Fe", "3j", 0.5408, 0.4592, 0], ["Fe", "3k", 0.1997, 0.8003, 0.5], ["P", "1c", "1/3", "2/3", 0], ["P", "3k", 0.8246, 0.1754, 0.5]], "relaxed_in": "r²SCAN", "starting_structure": "a calculated one from the Alexandria database"}, "ground_state": {"method": "r²SCAN", "program": "dft", "energy_above_hull_meV_per_atom": 98, "magnetic_order": "antiferromagnetic"}, "notes_on_the_results": {"notes": ["By Löwdin's projections, Fe1's d orbitals hold 6.58 electrons, and dxy + dx²−y² − (dxz + dyz)/2 − dz² is +0.15, with z along the axis of Vzz; Fe2's d orbitals hold 6.84 electrons, and dxy + dx²−y² − (dxz + dyz)/2 − dz² is −0.19, with z along the axis of Vzz; Fe3's d orbitals hold 7.11 electrons, and dxy + dx²−y² − (dxz + dyz)/2 − dz² is +0.08, with z along the axis of Vzz. These counts move charge from anions to cations, so they compare only between sites with like neighbours, and to about 0.03 electron. A positive imbalance makes Vzz more positive, but uneven p orbitals, which aren't counted, often outweigh it.", "At P1 and P2, a coarser mesh of k-points may change the gradient by up to a quarter, or by 0.04 × 10²¹ V/m² where it is small.", "The remaining notes are on the crystal's structure and ground state.", "In its magnetic order, a distortion shifts atoms by up to 0.08 Å, which is averaged out in the structure that is given."]}, "run_times": {"this_property": ["r²SCAN single point with electric field gradients, 2 runs (22 atoms, spin-polarised): 53 s (486 k-points) and 1.7 min (900 k-points) on 16 vCPUs (AMD EPYC).", "r²SCAN single point (22 atoms, 486 k-points, spin-polarised): 67 s on 16 vCPUs (AMD EPYC).", "Together these used 59 vCPU-minutes."]}}